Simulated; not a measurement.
{"formula": "EuZn5", "space_group": "P6/mmm", "property": "orbital make-up of the electronic states", "method": {"name": "r²SCAN, with Löwdin's projections of the states", "program": "our DFT code", "known_error": "In our tests on 61 crystals, our DFT code and VASP agreed within 0.05 eV on a centre and 1 point on a share nine times in ten, but another choice of orbitals often changes a share by 10 to 60% of itself, and typically moves a centre by 0.1 eV, or by 0.3 for an early metal's d and 0.7 for a metal's p."}, "notes": ["Our DFT code projects the states on free atoms' orbitals, made orthogonal by Löwdin's method, and our own script averages over energy, so counts and shares are approximate.", "A shell's centre is the mean energy of the middle 80% of its filled states, over all its element's atoms, and its marks are the means around their 10% and 90% points. Its count includes its share of the bonds, so a formally empty shell has one too.", "In our tests against measurement (in arXiv:1505.05245 and arXiv:2007.11150), r²SCAN put the d states of Zn and Cd 1.6 to 3.2 eV too high.", "Energies are from the Fermi level, and states are counted down to −12 eV, or −17 for Eu 5d and Zn 3d. A shell may have gaps between its marks, so its centre is a mean and needn't be a level. Weight in a distant band can pull a mark far out, and the centre too.", "Densities of states are of both spins, and are converged to about 5%, except beside narrow peaks and in dips. Those at the Fermi level are averaged over about 0.1 eV, so beside a steep edge they take in its tail.", "The d shell of Eu is wide enough to take in part of the neighbours' states, so its weight in the filled states and at the Fermi level can be too high.", "These states are calculated without spin–orbit coupling, which would split Eu 4f.", "The remaining notes are on the crystal's structure and ground state.", "r²SCAN puts Eu's filled 4f levels too high, which narrows the gap of a compound of divalent Eu or closes it, and its volume can be 5% too small.", "r²SCAN can choose the wrong magnetic order in a metal."], "caution": "Some of these results are doubtful; see the notes after them.", "structure": {"cell": {"a": 5.373, "c": 4.198}, "sites": [["Eu", "1a", 0, 0, 0], ["Zn", "2c", "1/3", "2/3", 0], ["Zn", "3g", 0.5, 0, 0.5]], "relaxed_in": "r²SCAN", "starting_structure": "a measured one from the Crystallography Open Database"}, "values": {"filled_shells": {"Eu 5d": {"electrons_per_atom": 2.7, "centre_eV": -2.52, "lower_mark_eV": -7.3, "upper_mark_eV": -0.3}, "Eu 4f": {"electrons_per_atom": 6.8, "centre_eV": -0.34, "lower_mark_eV": -0.5, "upper_mark_eV": -0.2}, "Zn 3d": {"electrons_per_atom": 10.0, "centre_eV": -7.58, "lower_mark_eV": -8.2, "upper_mark_eV": -7.1}}, "states_at_the_fermi_level_per_eV_per_atom": 0.43, "mean_states_per_eV_per_atom_in_ranges_from_the_fermi_level": {"−1.5 to 0 eV": 1.12, "−0.3 to 0 eV": 1.53, "0 to 0.3 eV": 0.35, "0 to 1.5 eV": 0.28}, "shares_at_the_fermi_level_percent": {"Eu 4f": 35, "Eu 5d": 24, "Zn 3d": 1, "the rest": 40}, "states_at_the_fermi_level_per_eV_per_atom_of_its_element": {"Eu 5d": 0.61, "Eu 4f": 0.89, "Zn 3d": 0.006}}, "ground_state": {"method": "r²SCAN", "program": "our DFT code", "energy_above_hull_meV_per_atom": 0, "magnetic_order": "antiferromagnetic"}, "notes_on_the_results": {"notes": ["Within 1.5 eV of the Fermi level the density of states, per eV and atom and averaged over about 0.1 eV, is highest (4.31) at −0.35 eV. It stays above half of that from −0.47 to −0.23 eV. Within 1.5 eV of the Fermi level it is lowest (0.23) at +1.05 eV.", "The rest of the states lies in shells that aren't named, such as most elements' outer s, or in no orbital, as between the atoms. At the Fermi level it is so large that the named shells are a poor description. Most metals' empty p shells aren't projected on, so their neighbours' counts and shares take in part of that weight.", "The remaining notes are on the crystal's structure and ground state.", "Its volume ends 5% smaller than in the measured structure from which it began, which is beyond the usual error.", "A non-collinear magnetic order, of which none was calculated, is likely to be lower.", "In its magnetic order, a distortion strains the crystal by up to 0.3%, which is averaged out in the structure that is given."]}, "run_times": {"this_property": ["Our DFT code, r²SCAN single point with density of states (12 atoms, 8×8×8 k-mesh, 15×15×15 k-mesh for the density of states, spin-polarised): 68 s on 16 vCPUs (AMD EPYC)."]}}